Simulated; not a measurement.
{"formula": "LaPdIn5", "space_group": "P4/mmm", "property": "surface energy and work function", "of": {"face": "(0 0 1)", "termination": "half a plane of Pd, with 2 In at 1.49 Å beneath it as cut"}, "method": {"name": "r²SCAN on a slab", "program": "dft", "known_error": "In our r²SCAN tests, work functions were 0.2 eV too low on average and up to 0.7 (37 faces of 16 crystals), and five elements' mean surface energies within 21% of measurement; compounds' are untested."}, "notes": ["The surface stress is rough: in our test on one face of a metal, it went from 0.8 to 1.9 N/m with the mesh and the thickness.", "The cut leaves half of one plane on each side, and a face that ends in a whole plane can have very different values.", "The cut breaks 17.7 Pd–In (2.81 Å) and 8.8 In–In (2.99 Å) bonds per nm², for the two new faces together.", "The slab is bare and stoichiometric. A learned potential (PET-OMat) chose its cut and starting positions, from which r²SCAN relaxed it. A reconstruction may have been missed, and no other thickness was tried."], "values": {"surface_energy_J_per_m2": 0.92, "work_function_eV": 4.11, "tensile_surface_stress_averaged_over_directions_N_per_m": 0.2, "outer_atoms_move_out_from_slab_middle_A": {"Pd": -0.77}}, "structure": {"cell": {"a": 4.759, "c": 7.636}, "sites": [["La", "1a", 0, 0, 0], ["Pd", "1b", 0, 0, 0.5], ["In", "1c", 0.5, 0.5, 0], ["In", "4i", 0, 0.5, 0.3044]], "relaxed_in": "r²SCAN", "starting_structure": "a calculated one from the Alexandria database", "slab": {"atoms": 28, "thickness_A": 15.3, "surface_cell": {"a": 6.73, "b": 6.73, "gamma": 90.0}}}, "ground_state": {"method": "r²SCAN", "program": "dft", "energy_above_hull_meV_per_atom": 0, "magnetic_order": "none"}, "notes_on_the_results": {"notes": ["Another cut of this face gives 0.79 J/m², as the mean of its two sides."]}, "run_times": {"this_property": ["The learned potential PET-OMat, first guess at the structure, which DFT may not use (7 atoms): 9 s on 4 vCPUs (Intel Xeon).", "The learned potential PET-OMat, screening and relaxations of candidate slabs, 3 runs (at most 112 atoms): from 27 s (1 face) to 3.7 min (13 faces) on 16 vCPUs, summing to 4.8 min.", "r²SCAN relaxation in a fixed cell, 5 runs (cell with vacuum): from 22 s (14 atoms, 64 k-points, 4 steps) to 79 s (35 atoms, 24 k-points, 5 steps) on 16 vCPUs, summing to 4.5 min.", "r²SCAN single point, 6 runs: from 22 s (14 atoms, 9×9×9 k-mesh) to 2.7 min (42 atoms, 48 k-points, cell with vacuum) on 16 vCPUs (Intel Xeon), summing to 7.6 min.", "r²SCAN single point, 4 runs: from 44 s (7 atoms, 1,296 k-points) to 3.2 min (7 atoms, 1,404 k-points) on 4 vCPUs (Intel Xeon), summing to 6.1 min.", "Together these used 4.9 vCPU-hours.", "These runs were for 5 cuts of its faces together."]}}